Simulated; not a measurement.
{"formula": "MgTi2O5", "space_group": "Cmcm", "property": "relaxed structure and ground state", "method": {"name": "LAK", "program": "VASP 6.6.1", "in_general": "The crystal is relaxed with density functional theory in VASP, a plane-wave PAW code, using LAK, a meta-GGA functional, with spin. DFT starts from a learned potential's guess (PET-MAD or PET-OMat) where that lies near the starting structure, and from the starting structure too where the guess goes far. A few collinear magnetic orders are tried wherever a moment survives, and the relaxation keeps the starting symmetry unless such an order lowers it. All this is at 0 K, for perfectly ordered crystals, without zero-point energy, spin–orbit coupling, a Hubbard U or long-range dispersion forces. VASP gives the energies, forces and stresses, and our own optimiser moves the atoms and the cell, with the stress corrected for the finite cutoff.", "caveats": ["Real samples have Mg and Ti partly exchanged. This is the fully ordered structure."]}, "values": {"volume_Å3_per_atom": 11.51, "density_g_per_cm3": 3.61, "formation_energy_eV_per_atom": -3.308, "band_gap_eV": 3.38, "least_direct_gap_eV": 3.43, "magnetic_order": "none"}, "structure": {"cell": {"a": 3.74, "b": 9.774, "c": 10.075}, "sites": [["Mg", "4c", 0, 0.1945, 0.25], ["Ti", "8f", 0, 0.1326, 0.5682], ["O", "4c", 0, 0.7815, 0.25], ["O", "8f", 0, 0.0463, 0.1131], ["O", "8f", 0, 0.3131, 0.0633]], "relaxed_in": "LAK", "starting_structure": "a calculated one from the Materials Project", "before_relaxation": {"space_group": "Cmcm", "cell": {"a": 3.741, "b": 9.735, "c": 10.001}, "sites": [["Mg", "4c", 0, 0.1964, 0.25], ["Ti", "8f", 0, 0.1333, 0.5667], ["O", "4c", 0, 0.7832, 0.25], ["O", "8f", 0, 0.0469, 0.1132], ["O", "8f", 0, 0.3134, 0.0621]]}}, "notes_on_the_results": {"notes": ["Relaxed MgTi₂O₅: space group Cmcm, 16 atoms in the primitive cell, 11.51 Å³ per atom, 3.61 g/cm³", "Neighbours: Mg has 6 O (2 at 2.00, 2 at 2.05 and 2 at 2.21 Å). Ti has 6 O at 1.81 to 2.21 Å [TiO₆ octahedron, uneven bonds, angles 76 to 106°]. O1 has 2 Ti at 2.01 Å and 2 Mg at 2.05 Å. O2 has 2 Ti at 1.81 and 2.01 Å and 1 Mg at 2.00 Å. O3 has 3 Ti (2 at 1.94 and 1 at 2.21 Å, the nearest two 148° apart) and 1 Mg at 2.21 Å. The shortest Ti–Ti distance is 2.93 Å, Mg–Ti 3.12 Å and Mg–Mg 3.74 Å.", "Formation energy: −3.308 eV per atom, from hcp Mg (space group P6_3/mmc), ω-Ti (space group P6/mmm, ferrimagnetic in LAK, unlike the real metal; LAK puts this form 16 meV per atom lower than hcp Ti) and O₂ molecules.", "Magnetism: no moments survive from a start with parallel spins.", "Band gap (LAK): 3.38 eV, indirect, from Γ to the zone-boundary point k = (0, 1, 0). The least direct gap is 3.43 eV, at Γ. Here k is in the reciprocal axes of the conventional cell."]}, "run_times": {"this_calculation": ["VASP, LAK single point, 2 runs (16 atoms): 4.7 min (108 k-points) and 5.1 min (24 k-points, spin-polarised, light settings) on 4 vCPUs.", "The learned potential PET-OMat, finite-difference Hessian to precondition DFT's relaxation (16 atoms): 10 s on 4 vCPUs (AMD EPYC).", "VASP, LAK relaxation (16 atoms, 24 k-points, 3 steps): 5.4 min on 4 vCPUs (Intel Xeon).", "VASP, LAK single point with band energies (16 atoms, 48 k-points, bands at 106 k-points): 14 min on 4 vCPUs (Intel Xeon).", "Together these used 2.0 vCPU-hours."]}}